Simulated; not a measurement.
{"material": "amorphous Ge₄₂P₈Se₃₁Te₁₉", "nominal_atomic_percent": {"Ge": 42.0, "P": 8.0, "Se": 31.0, "Te": 19.0}, "how_its_cells_were_made": "A learned potential (a NEP) cooled 6 melts of about 100 atoms (starting temperature 1200 K) at 0.7 K/ps, under 0.3 GPa, and another, PET-MAD, annealed them. VASP, in r²SCAN+rVV10 without spin, then relaxed each glass's atoms and volume at 0 K. The melts were cooled under a load, which was chosen to bring six trial glasses near their measured densities. So fast a quench leaves more disorder than a real glass has, and the composition may really crystallise or unmix.", "cell": "Number 1 of 6. One cell's values scatter about the glass's.", "atoms_in_the_cell": {"Ge": 42, "P": 8, "Se": 31, "Te": 19}, "structure": {"method": "A learned potential's quench, last relaxed in r²SCAN+rVV10 by our DFT code.", "cubic_cell_side_angstrom": 14.002, "positions_angstrom": {"Ge": [[4.66, 4.99, 4.44], [7.82, 10.6, 11.31], [11.14, 2.46, 6.18], [12.82, 7.68, 0.41], [10.01, 13.43, 7.88], [9.93, 10.71, 7.49], [1.01, 6.64, 10.83], [5.56, 5.09, 9.33], [4.57, 1.47, 10.35], [6.98, 3.76, 1.49], [12.75, 7.32, 4.41], [6.38, 12.61, 7.97], [13.77, 5.38, 0.95], [6.68, 13.7, 1.16], [3.46, 8.46, 8.35], [11.94, 8.02, 6.74], [3.48, 2.03, 2.92], [11.19, 4.65, 2.28], [8.63, 7.19, 10.27], [1.32, 3.27, 12.47], [12.21, 12.96, 0.43], [8.31, 6.56, 7.77], [0.0, 9.7, 13.4], [1.05, 4.71, 3.5], [9.6, 1.48, 1.44], [11.16, 10.73, 3.45], [13.17, 3.33, 9.14], [2.94, 0.26, 7.62], [1.32, 9.94, 5.01], [7.56, 10.2, 1.83], [2.15, 2.5, 6.19], [8.16, 2.87, 8.42], [8.62, 6.66, 1.07], [4.41, 10.91, 3.38], [13.36, 0.36, 7.25], [5.3, 6.95, 1.99], [2.96, 9.57, 11.69], [12.68, 5.93, 11.33], [4.25, 12.17, 6.7], [0.01, 10.16, 9.29], [0.58, 12.7, 12.03], [7.08, 1.21, 13.03]], "P": [[7.95, 0.79, 10.8], [0.66, 8.95, 11.31], [5.36, 10.77, 1.25], [3.45, 9.82, 6.28], [13.54, 2.66, 6.93], [11.76, 1.71, 10.15], [6.17, 13.71, 10.17], [10.37, 1.76, 8.45]], "Se": [[12.85, 12.14, 2.55], [12.81, 13.8, 9.52], [11.59, 2.19, 2.43], [7.53, 10.58, 8.25], [1.97, 11.14, 13.6], [8.74, 2.99, 13.7], [9.87, 13.41, 0.31], [3.48, 4.32, 2.21], [7.43, 8.03, 2.88], [7.74, 1.24, 2.85], [12.35, 4.95, 4.47], [5.39, 12.68, 4.61], [5.14, 2.59, 12.34], [12.31, 11.31, 12.66], [4.67, 2.99, 8.51], [1.31, 3.93, 10.02], [4.61, 8.82, 0.47], [4.87, 8.96, 4.75], [11.63, 5.2, 9.3], [2.56, 0.26, 10.17], [3.08, 10.65, 9.46], [11.33, 7.54, 12.5], [5.9, 6.28, 7.28], [11.58, 13.88, 5.74], [6.42, 8.32, 10.65], [1.1, 12.87, 6.86], [2.1, 11.35, 3.19], [8.73, 4.88, 2.99], [13.94, 0.4, 13.8], [9.1, 4.55, 6.74], [6.46, 5.87, 0.04]], "Te": [[1.13, 7.74, 3.31], [9.3, 8.33, 6.0], [8.72, 11.6, 3.79], [12.65, 3.86, 12.97], [5.63, 12.1, 12.0], [9.0, 9.9, 13.75], [2.32, 5.2, 5.97], [11.09, 8.21, 2.43], [1.02, 1.76, 3.79], [1.95, 5.88, 13.38], [7.8, 4.69, 10.68], [0.74, 7.77, 8.13], [4.92, 2.25, 5.06], [7.83, 0.3, 6.61], [12.33, 10.6, 5.87], [9.48, 12.82, 10.78], [4.31, 6.75, 11.0], [11.14, 9.71, 9.59], [4.0, 0.24, 1.18]]}}, "density": {"method": "The volume that VASP's r²SCAN+rVV10 gave after the learned potential's quench.", "known_error": "It was about 4% under the measured density in 32 chalcogenide glasses and films.", "g_per_cm3": 4.94}, "thermal_conductivity": {"method": "Calculated by the harmonic theory of Allen and Feldman, in r²SCAN+rVV10 without spin, by our plane-wave PAW DFT code. That relaxed the cell's atoms again at its volume, to 0.003 eV/Å, and found its force constants by perturbation theory, at 300 eV and Γ. They were interpolated to 4×4×4 wavevectors. The long-ranged forces of the Born charges are left out in this cell, where the filled and empty levels at that k-point, which may be a defect's, lie within 0.5 eV, and the levels there are smeared by 0.05 eV. A mode's diffusivity sums its couplings to the others by the heat flux, and we gave that sum's delta function a Gaussian's standard deviation of 0.4 meV, which is four spacings of the lower half of the modes. The modes have Bose–Einstein statistics, and the structure is frozen at every temperature. Anharmonicity, the long free paths of sound waves, any electrons' heat and a film's interfaces are left out.", "known_error": "It usually reads low, and it failed its check on changes. For about 35 chalcogenide glasses and films at room temperature, it gave a median of about 0.75 of the measured value, and 0.6 to 1.15 for eight in ten. Most bulk selenides read about 0.7, as did Ge₂Sb₂Te₅, the best-measured film, while one laboratory's films and two Te-rich glasses mostly read high. It followed the changes among bulk Ge–Ga–Se glasses, but among like tellurides it did worse than assuming none. Other temperatures are unchecked, and many such glasses soften or crystallise below 600 K.", "at_300_k_w_per_m_k": 0.168, "along_x_y_and_z_at_300_k_w_per_m_k": [0.169, 0.189, 0.148], "by_temperature_w_per_m_k": {"100 K": 0.154, "150 K": 0.162, "200 K": 0.166, "250 K": 0.167, "300 K": 0.168, "400 K": 0.169, "500 K": 0.17, "600 K": 0.17}}, "run_times": ["r²SCAN+rVV10 relaxation, perturbation theory and Allen–Feldman sums in our DFT code (100 atoms): 810 s on 16 vCPUs (AMD EPYC)."]}